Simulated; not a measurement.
{"formula": "Li4RhSiO6", "space_group": "C2", "property": "band gap", "method": {"name": "HSE06, without phonons or spin–orbit coupling", "program": "dft", "known_error": "In our one test on a magnet of a 4d or 5d metal HSE06's gap was about 2 eV wider than the measured one, and in 44 magnetic insulators of 3d metals it missed by 0.7 eV on average."}, "notes": ["An atomic sphere holds only a third to three quarters of a 4d or 5d ion's spin.", "Coordinates of k are in the reciprocal axes of the conventional cell.", "The remaining notes are on the crystal's structure and ground state.", "r²SCAN can choose the wrong magnetic order, or give one to a crystal that really has none."], "caution": "Some of these results are doubtful; see the notes after them.", "structure": {"cell": {"a": 4.986, "b": 8.512, "c": 4.993, "beta": 110.18}, "sites": [["Li", "2a", 0, 0, 0], ["Li", "2a", 0, 0.3207, 0], ["Li", "2a", 0, 0.6649, 0], ["Li", "2b", 0, 0.1678, 0.5], ["Rh", "2b", 0, 0.8346, 0.5], ["Si", "2b", 0, 0.496, 0.5], ["O", "4c", 0.2166, 0.6492, 0.7206], ["O", "4c", 0.2235, 0.4898, 0.2819], ["O", "4c", 0.2299, 0.3504, 0.7239]], "relaxed_in": "r²SCAN", "starting_structure": "a calculated one from the Open Quantum Materials Database"}, "values": {"band_gap_eV": 1.48, "gap_type": "direct", "valence_top_at": "zone-boundary point k = (0, 1, 0)", "conduction_bottom_at": "zone-boundary point k = (0, 1, 0)", "least_direct_gap_eV": 1.48, "sizes_of_the_largest_moments_within_atomic_spheres_μB": {"Rh": 0.56, "O": 0.11}}, "ground_state": {"method": "r²SCAN", "program": "dft", "energy_above_hull_meV_per_atom": 47, "band_gap_eV": 0.05, "magnetic_order": "ferromagnetic", "kind_of_order_is_decided_in_this_method": false}, "notes_on_the_results": {"notes": ["Both edges belong to the minority spin.", "HSE06 can hold up moments and open a false gap in a compound of a 4d or 5d metal that is really a metal, as many ruthenates and molybdates are.", "The remaining notes are on the crystal's structure and ground state.", "The magnetic order is undecided, since the lowest states are too close to rank with confidence.", "The gap depends on the order: in r²SCAN and on the same k-points, another state, with opposed spins and no net moment, has a gap of 0.27 eV.", "The ground state leaves out spin–orbit coupling, which is strong on Rh, and can change or remove the moments, and with them the order and any gap."]}, "run_times": {"this_property": ["HSE06 single point with band energies, 2 runs (12 atoms, 84 k-points, bands at 5 k-points, spin-polarised): 17 to 52 s each on 16 vCPUs."]}}